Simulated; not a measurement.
{"formula": "Ba3MgGeN4", "space_group": "Pnna", "property": "dielectric response", "method": {"name": "r²SCAN perturbation theory, at 0 K", "program": "dft", "known_error": "In our tests against measurements, in r²SCAN, electronic permittivities of main-group and closed-shell compounds were typically 4% too high (65 crystals), and static ones from 20 to 40 were 16% off (20, mostly measured at room temperature)."}, "notes": ["The indices and the reflectance, at normal incidence, hold well below the gap and above the vibrations, and the polarisability is by Clausius and Mossotti's relation. A single permittivity is a mean over directions, and the single index and the reflectance follow from the mean electronic permittivity. The principal indices are listed lowest first, and the birefringence is their spread.", "Tensors have x along a and y in the plane of a and b, and a Born tensor is that of the atom at its site's listed position, with a row for each direction of the field. An element's sites are numbered in the structure's order.", "The listed frequencies are harmonic, at Γ and transverse, with each degenerate set given once. Stability away from Γ wasn't calculated.", "The remaining notes are on the crystal's structure and ground state.", "The gap in r²SCAN is typically 20 to 30% too narrow, by our tests."], "caution": "Some of these results are doubtful; see the notes after them.", "values": {"static_permittivity": 22.3, "electronic_permittivity": 6.1, "ionic_permittivity": 16.2, "refractive_index": 2.47, "principal_refractive_indices": [2.437, 2.484, 2.485], "birefringence": 0.048, "reflectance_below_the_gap": 0.179, "electronic_polarisability_Å3_per_formula_unit": 25.0, "static_permittivity_tensor": [[20.5, 0, 0], [0, 24.6, 0], [0, 0, 21.8]], "electronic_permittivity_tensor": [[5.94, 0, 0], [0, 6.17, 0], [0, 0, 6.18]], "born_charges_e": [{"site": "Ba1", "mean": 2.78, "tensor": [[3.1, -0.15, 0], [-0.16, 2.12, 0], [0, 0, 3.12]]}, {"site": "Ba2", "mean": 2.71, "tensor": [[2.55, -0.28, 0.27], [-0.33, 2.89, 0.02], [0.15, 0.07, 2.68]]}, {"site": "Mg", "mean": 1.49, "tensor": [[1.11, 0, 0], [0, 2.18, 0], [0, 0, 1.17]]}, {"site": "Ge", "mean": 2.71, "tensor": [[2.66, -0.07, 0], [-0.05, 3.11, 0], [0, 0, 2.36]]}, {"site": "N1", "mean": -3.08, "tensor": [[-3.18, 0.13, -0.62], [0.23, -3.01, 0.32], [-0.49, 0.33, -3.04]]}, {"site": "N2", "mean": -3.12, "tensor": [[-2.8, 0.5, -0.33], [0.48, -3.59, 0.31], [-0.28, 0.32, -2.97]]}], "infrared_active_frequencies_cm-1": [44, 49, 58, 74, 79, 80, 93, 99, 103, 106, 112, 126, 140, 142, 144, 179, 200, 219, 220, 250, 270, 314, 326, 330, 336, 341, 407, 419, 429, 430, 454, 492, 513, 518, 533, 546, 578, 603, 626], "permittivity_that_each_adds": [1.37, 0.4, 0.15, 0.0, 0.02, 0.18, 0.25, 1.47, 1.02, 0.12, 0.0, 0.05, 0.42, 2.75, 3.79, 0.12, 0.27, 0.04, 0.03, 0.11, 0.17, 0.0, 0.02, 0.11, 0.0, 0.22, 0.04, 0.21, 0.23, 0.42, 1.16, 0.16, 0.44, 0.35, 0.02, 0.01, 0.09, 0.0, 0.0], "other_optical_frequencies_cm-1": [30, 51, 51, 57, 69, 72, 73, 74, 78, 85, 92, 94, 107, 108, 109, 117, 119, 122, 124, 125, 126, 128, 130, 153, 155, 163, 170, 174, 181, 212, 229, 229, 239, 243, 258, 264, 276, 280, 317, 325, 331, 332, 335, 346, 358, 405, 419, 432, 433, 442, 449, 454, 491, 498, 506, 509, 515, 516, 529, 531, 560, 570, 593, 625, 625, 635], "highest_polar_longitudinal_frequency_cm-1": 633}, "structure": {"cell": {"a": 6.217, "b": 10.576, "c": 10.141}, "sites": [["Ba", "4c", 0.25, 0, 0.0904], ["Ba", "8e", 0.1147, 0.1558, 0.41], ["Mg", "4d", 0.6618, 0.25, 0.25], ["Ge", "4c", 0.25, 0, 0.7666], ["N", "8e", 0.0282, 0.0838, 0.6661], ["N", "8e", 0.1315, 0.6352, 0.6334]], "relaxed_in": "r²SCAN", "starting_structure": "a calculated one from the Materials Project"}, "ground_state": {"method": "r²SCAN", "program": "dft", "energy_above_hull_meV_per_atom": 0, "magnetic_order": "none"}, "notes_on_the_results": {"notes": ["The k-mesh may be coarse for the vibrations. It wasn't refined further, since a small error in their forces would change the static permittivity by under 4%.", "Of the 16.2 that the ions add to the mean permittivity, 3.79 comes from the vibration at 144 cm⁻¹ (kinetic energy 33% N, 32% Ge and 30% Ba), 2.75 from that at 142 cm⁻¹ (41% N, 30% Ge and 24% Ba) and 1.47 from that at 99 cm⁻¹ (60% Ba, 20% Ge and 14% N). The lowest vibration that adds 0.1 or more is at 44 cm⁻¹ (76% Ba and 13% Ge), and adds 1.37. The polar vibrations' mean frequency, weighted by what each adds and taken over inverse squares, is 100 cm⁻¹.", "The lowest optical vibration's kinetic energy is 93% Ba, and the highest one's 94% N.", "The structure's symmetry forbids piezoelectricity."]}, "run_times": {"this_property": ["r²SCAN DFPT Γ-point phonons, permittivity and Born charges with their ground state (36 atoms, 24 k-points, further k-points of its own for the field's response): 2.6 min on 16 vCPUs (AMD EPYC)."]}}